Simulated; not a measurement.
{"formula": "La4NiCo3O12", "space_group": "P-1", "property": "magnetic ground state among collinear orders", "method": {"name": "r²SCAN+U (U = 2.4 eV on Ni and 2.3 eV on Co)", "program": "dft", "known_error": "On oxides and halides with a U in our tests, it told rightly whether a magnet has a net moment or is an antiferromagnet in 158 of 184, missed measured ordered moments by 0.3 μB on average, and gave an order to 10 of 11 that really have none. Its competing phases and elements may have used any of our builds. Put on one zero, their energies agreed within 0.13 meV per atom in nine of ten, but about one magnetic run in fifty ended in another state."}, "notes": ["The moments are spins alone, and a site's is that within a sphere whose radius is about 0.4 of its atom's shortest bond.", "A label such as Co1 counts that element's sites, in the structure's order.", "In our tests on oxides, the gap in r²SCAN with a U missed measured ones by 0.5 eV on average, and was about as often too wide as too narrow."], "caution": "Some of these results are doubtful; see the notes after them.", "structure": {"cell": {"a": 5.421, "b": 5.471, "c": 7.757, "alpha": 89.96, "beta": 90.13, "gamma": 90.68}, "sites": [["La", "2i", 0.0172, 0.5003, 0.249], ["La", "2i", 0.4788, 0.9928, 0.7513], ["Ni", "1a", 0, 0, 0], ["Co", "1b", 0, 0, 0.5], ["Co", "1e", 0.5, 0.5, 0], ["Co", "1h", 0.5, 0.5, 0.5], ["O", "2i", 0.0058, 0.0637, 0.744], ["O", "2i", 0.2215, 0.7318, 0.5363], ["O", "2i", 0.2376, 0.7204, 0.9659], ["O", "2i", 0.2765, 0.2294, 0.4677], ["O", "2i", 0.277, 0.2402, 0.0364], ["O", "2i", 0.4946, 0.5662, 0.2435]], "relaxed_in": "r²SCAN+U (U = 2.4 eV on Ni and 2.3 eV on Co)", "starting_structure": "a guess, made by putting other elements into another crystal's structure, and relaxing or resizing it with learned potentials"}, "values": {"magnetic_order": "ferromagnetic", "kind_of_order_is_decided_in_this_method": false, "net_moment_μB_per_formula_unit": 7.0, "magnetisation_T": 0.35, "site_moments_μB": {"Ni": 1.57, "Co1": 0.21, "Co2": 1.38, "Co3": 2.9, "O2": 0.08, "O4": 0.15}, "list_of_orders": [{"order": "parallel spins", "energy_meV_per_magnetic_atom": 0}, {"order": "spins opposed in none of the Co2–Ni pairs at 3.83 Å, none at 3.87 Å, half of the Co2–Co3 pairs at 3.88 Å and none of the Ni–Ni pairs at 5.42 Å", "energy_meV_per_magnetic_atom": 22}, {"order": "spins opposed in half of the Co2–Ni pairs at 3.83 Å, half at 3.87 Å, none of the Co2–Co3 pairs at 3.88 Å and none of the Ni–Ni pairs at 5.42 Å", "energy_meV_per_magnetic_atom": 40}]}, "ground_state": {"method": "r²SCAN+U", "program": "dft", "energy_above_hull_meV_per_atom": 2}, "notes_on_the_results": {"notes": ["By their coarse meshes of k-points, the list's energies can be several meV off.", "The pairs that O bridges at over 140° are Co–O–Co at 3.83 Å (162°) and 3.88 Å (159 to 160°); and Co–O–Ni at 3.83 Å (161°) and 3.88 Å (160 to 162°).", "This is the lowest state found from 28 collinear starts. The list's distances and energies, per magnetic atom, are from rougher runs with fewer k-points, on the structure relaxed from parallel spins. With the two compared states relaxed and with the full k-points, the best other state lies 21 meV per magnetic atom higher. The list leaves out further states, from +40 up. The atoms that count as magnetic here are all of the Ni and 2/3 of the Co.", "The electrons with a U may settle in several states, and this is the lowest that a search found in this cell. A run that starts from free atoms' orbitals, with high parallel spins, ends instead in a metal. That lies 43 meV per atom above the lowest state that a search of the orbitals finds, with both on a starting guess that a learned potential had relaxed and DFT hadn't."]}}